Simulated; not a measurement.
{"material": "amorphous Hf₆₉Nb₂₅Bi₆ oxide", "family": "optical oxide films and glasses", "design": {"base": "Hf", "second": "Bi", "second_percent": 6, "third": "Nb", "third_percent": 25, "fourth": null, "fourth_percent": 0}, "nominal_atomic_percent": {"Bi": 1.94, "Hf": 22.29, "Nb": 8.08, "O": 67.69}, "method": "One cell of this glass, which learned potentials quenched from the melt and DFT then relaxed. One cell's values scatter about the glass's. Springs kept the hot anions from pairing. So fast a quench leaves more disorder than a real glass has, and the composition may really crystallise or unmix. VASP then calculated the cells in r²SCAN+rVV10 at one k-point, without spin. A cell counts as relaxed if no force is over 0.15 eV/Å. A learned potential proposes how the ions follow a strain or a field, and directions in which it slides are pinned. That can leave one cell's modulus a fifth too high. The moduli are Voigt's averages, an upper bound. Neighbours are counted within 1.32 times the cation's usual distance to its three nearest anions, and their means are over the cations. The mean bond length averages each kind of bond's median. The formation energy is from the elements' crystals and molecules, whose runs had their own cutoff and k-meshes, with no correction. The electrons' responses are plain r²SCAN's. The spectrum is of independent electrons on a finer mesh, with the empty bands raised by HSE06's shift. Tauc's line is fitted where α is 30,000 to 200,000 per cm, and no gap is given where it ends well below the cells' lowest transitions. The index is at 633 nm, from ε∞ in a finite field, with that spectrum's dispersion.", "check_against_measurements": {"summary": "Against measurements on dense films and bulk glasses of oxides and oxynitrides, this method's mean error, and its root-mean-square error in a change, were: density 1% low and 5% (45 cases); Young's modulus 18% low and 21% (29 cases); index 1% high and 3% (34 cases); dielectric constant κ 3% low and 37% (76 cases); Tauc gap 13% low and 23% (31 cases, and 1 with no value). Over amorphous materials of all sorts, they were 1% high and 2% for 50 bond lengths, and 1% high and 13% for 53 coordination numbers. No formation energy or thermal conductivity was compared.", "properties": {"density": {"bar": "met", "least_change_taken_as_resolved": "12%"}, "Young's modulus": {"bar": "missed, with an error in a change of 21% (23% among films), against a bar of 11% and 64% for predicting no change", "least_change_taken_as_resolved": "26%"}, "refractive index": {"bar": "missed, with an error in a change of 4.1% among films, against a bar of 3.5% and 19% for predicting no change", "least_change_taken_as_resolved": "7%"}, "dielectric constant κ": {"bar": "missed, with an error in a change of 37% (45% among films), against a bar of 15% and 90% for predicting no change", "least_change_taken_as_resolved": "57%"}, "Tauc gap": {"bar": "missed, with an error in a change of 23%, against a bar of 9% and 39% for predicting no change", "least_change_taken_as_resolved": "26%"}, "mean bond length": {"bar": "missed, with an error in a change of 2.7% among films, against a bar of 2% and 22% for predicting no change", "least_change_taken_as_resolved": "4%"}, "mean coordination number": {"bar": "missed, with an error in a change of 13% (15% among films), against a bar of 10% and 69% for predicting no change", "least_change_taken_as_resolved": "17%"}}}, "atoms_in_the_cell": {"Bi": 2, "Hf": 22, "Nb": 8, "O": 67}, "density_g_per_cm3": 7.902, "youngs_modulus_gpa": 106.939, "mean_coordination": 6.312, "mean_bond_length_angstrom": 2.09, "formation_energy_ev_per_atom": -3.364, "static_dielectric_constant": 16.801, "refractive_index": 2.126, "tauc_gap_ev": 4.45, "bulk_modulus_gpa": 88.159, "shear_modulus_gpa": 41.199, "electronic_dielectric_constant": 4.35, "hse06_gap_between_levels_at_gamma_ev": 4.188, "failures": [], "structure_from_the_learned_potential": {"cubic_cell_side_angstrom": 10.906, "positions_angstrom": {"Bi": [[4.316, 2.809, 10.504], [5.928, 6.634, 2.358]], "Hf": [[5.6, 0.848, 5.331], [9.04, 10.256, 2.373], [3.152, 3.905, 6.167], [8.351, 2.39, 10.674], [1.122, 9.024, 8.283], [10.449, 7.206, 0.686], [0.365, 6.228, 6.33], [9.024, 7.076, 3.83], [1.184, 5.93, 3.402], [9.147, 10.457, 9.78], [2.557, 0.647, 6.333], [4.266, 9.59, 2.519], [9.289, 4.014, 2.514], [3.481, 8.449, 5.369], [0.956, 4.23, 0.55], [0.728, 2.681, 4.726], [5.909, 10.793, 10.157], [6.247, 1.48, 2.138], [0.63, 9.402, 4.397], [0.998, 10.138, 0.787], [6.406, 6.822, 6.768], [3.377, 8.084, 10.658]], "Nb": [[6.532, 4.023, 4.865], [8.819, 1.242, 5.118], [3.831, 3.74, 2.812], [0.947, 1.543, 9.417], [9.363, 5.497, 8.962], [6.955, 7.557, 9.75], [8.453, 9.186, 6.359], [3.662, 6.094, 8.323]], "O": [[10.062, 8.09, 5.514], [0.521, 3.965, 2.766], [10.888, 7.841, 2.981], [7.259, 2.345, 5.651], [2.978, 9.827, 0.917], [5.805, 10.537, 1.244], [7.634, 7.553, 5.309], [6.996, 8.723, 7.461], [1.891, 0.373, 8.189], [9.296, 6.004, 1.974], [8.912, 7.101, 10.244], [1.562, 3.282, 9.65], [5.419, 4.6, 2.173], [10.138, 1.782, 6.191], [10.273, 5.663, 4.535], [2.149, 5.661, 7.249], [4.397, 7.019, 6.477], [4.185, 4.347, 7.901], [2.782, 3.799, 1.175], [1.25, 0.672, 4.801], [4.254, 0.876, 9.682], [9.93, 9.229, 0.664], [1.277, 8.251, 10.742], [7.928, 6.57, 8.19], [3.077, 5.453, 3.175], [5.116, 0.161, 3.578], [2.88, 8.16, 8.569], [5.16, 8.854, 9.964], [9.991, 1.635, 9.387], [9.666, 2.531, 3.901], [9.575, 10.338, 4.7], [10.024, 3.351, 0.704], [4.324, 7.732, 1.52], [4.231, 1.963, 6.27], [2.774, 2.83, 4.17], [1.661, 9.497, 6.317], [4.348, 2.084, 1.664], [7.414, 10.793, 5.934], [0.314, 10.322, 9.706], [8.337, 4.095, 9.56], [7.776, 2.945, 1.759], [5.543, 6.645, 8.661], [9.532, 9.736, 7.778], [10.104, 4.938, 7.359], [6.829, 4.895, 6.454], [7.804, 0.691, 3.305], [6.329, 1.959, 0.063], [1.732, 2.537, 6.618], [4.727, 4.587, 4.933], [4.223, 10.293, 6.016], [7.763, 5.0, 3.821], [1.326, 1.179, 0.295], [1.699, 7.327, 4.96], [1.137, 6.077, 1.384], [7.562, 9.31, 10.197], [3.31, 6.09, 10.147], [7.604, 0.768, 9.274], [4.881, 8.295, 4.0], [1.397, 4.62, 5.214], [8.152, 8.56, 2.743], [6.507, 6.585, 0.288], [5.613, 2.522, 3.858], [0.112, 7.41, 7.966], [0.165, 10.482, 2.605], [8.832, 0.573, 0.713], [2.574, 9.442, 3.68], [10.845, 5.573, 10.201]]}}, "structure_relaxed_by_dft": {"cubic_cell_side_angstrom": 10.898, "positions_angstrom": {"Bi": [[4.296, 2.848, 10.471], [5.999, 6.772, 2.416]], "Hf": [[5.571, 0.862, 5.339], [9.019, 10.235, 2.354], [3.125, 3.845, 6.272], [8.35, 2.401, 10.67], [1.088, 9.002, 8.331], [10.461, 7.203, 0.662], [0.403, 6.187, 6.319], [9.043, 7.049, 3.833], [1.219, 5.93, 3.376], [9.12, 10.45, 9.755], [2.528, 0.586, 6.347], [4.234, 9.586, 2.524], [9.29, 4.02, 2.5], [3.461, 8.413, 5.376], [0.983, 4.226, 0.569], [0.705, 2.653, 4.731], [5.891, 10.799, 10.136], [6.243, 1.451, 2.127], [0.617, 9.4, 4.408], [0.98, 10.16, 0.799], [6.416, 6.858, 6.744], [3.376, 8.093, 10.642]], "Nb": [[6.434, 4.087, 4.636], [8.758, 1.29, 5.09], [3.813, 3.699, 2.905], [0.944, 1.532, 9.399], [9.372, 5.483, 8.925], [6.968, 7.552, 9.747], [8.481, 9.211, 6.334], [3.68, 6.095, 8.328]], "O": [[10.065, 8.082, 5.498], [0.537, 3.995, 2.724], [0.011, 7.837, 2.972], [7.229, 2.429, 5.519], [2.954, 9.823, 0.923], [5.781, 10.515, 1.24], [7.636, 7.625, 5.289], [7.054, 8.744, 7.488], [1.872, 0.303, 8.205], [9.351, 6.012, 1.939], [8.935, 7.128, 10.177], [1.61, 3.255, 9.654], [5.589, 4.631, 2.709], [10.086, 1.85, 6.16], [10.327, 5.661, 4.521], [2.167, 5.624, 7.254], [4.401, 7.003, 6.47], [4.181, 4.312, 7.977], [2.842, 3.852, 1.173], [1.21, 0.626, 4.818], [4.216, 0.886, 9.677], [9.924, 9.219, 0.668], [1.266, 8.283, 10.655], [7.89, 6.502, 8.171], [3.11, 5.448, 3.148], [5.117, 0.133, 3.581], [2.878, 8.142, 8.557], [5.143, 8.863, 9.945], [9.978, 1.647, 9.386], [9.694, 2.489, 3.826], [9.531, 10.332, 4.713], [10.014, 3.344, 0.702], [4.338, 7.744, 1.511], [4.176, 1.921, 6.301], [2.72, 2.73, 4.107], [1.662, 9.447, 6.326], [4.385, 2.164, 1.659], [7.396, 10.834, 5.95], [0.289, 10.35, 9.732], [8.331, 4.104, 9.557], [7.737, 2.966, 1.774], [5.539, 6.681, 8.638], [9.594, 9.712, 7.769], [10.111, 4.896, 7.334], [6.727, 4.983, 6.229], [7.794, 0.69, 3.293], [6.334, 1.92, 0.062], [1.683, 2.461, 6.635], [4.563, 4.455, 4.989], [4.21, 10.258, 5.994], [7.874, 5.097, 3.808], [1.301, 1.202, 0.314], [1.712, 7.292, 4.964], [1.189, 6.105, 1.351], [7.54, 9.311, 10.226], [3.343, 6.099, 10.153], [7.594, 0.76, 9.235], [4.882, 8.251, 3.987], [1.424, 4.565, 5.21], [8.141, 8.516, 2.718], [6.506, 6.572, 0.284], [5.522, 2.461, 3.858], [0.115, 7.365, 7.952], [0.138, 10.479, 2.615], [8.816, 0.57, 0.706], [2.564, 9.424, 3.69], [10.832, 5.544, 10.201]]}}, "run_times": ["melt and quench on the learned potential PET-MAD-S 1.6 (with VASP's single points, to correct its pressure), 6 runs (99 atoms): 6,188 to 8,534 s each on 4 vCPUs (AMD EPYC).", "r²SCAN+rVV10 relaxation in VASP, 6 runs (99 atoms): 338 to 886 s each on 16 vCPUs (AMD EPYC, Intel Xeon).", "r²SCAN response to a field in VASP, 4 runs (99 atoms): 2,414 to 3,057 s each on 16 vCPUs (AMD EPYC).", "r²SCAN response to a field in VASP (again, by damped steps, as the Born charges had missed their sum rule), 2 runs (99 atoms): 4,885 to 5,458 s each on 16 vCPUs (AMD EPYC).", "r²SCAN+rVV10 force constants in VASP, 4 runs (99 atoms): 699 to 1,192 s each on 16 vCPUs (AMD EPYC, Intel Xeon).", "r²SCAN+rVV10 elastic constants in VASP, 6 runs (99 atoms): 934 to 2,097 s each on 16 vCPUs (AMD EPYC, Intel Xeon).", "HSE06 levels in VASP, 4 runs (99 atoms): 186 to 452 s each on 16 vCPUs (AMD EPYC, Intel Xeon).", "r²SCAN optical spectrum in VASP, 4 runs (99 atoms): 591 to 885 s each on 16 vCPUs (AMD EPYC, Intel Xeon)."]}